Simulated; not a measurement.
{"formula": "Ti4CuGe3", "space_group": "I4/mcm", "property": "magnetic ground state among collinear orders", "method": {"name": "r²SCAN", "program": "dft", "known_error": "On metals with no moment on V to Ni or in an f shell in our tests, it told rightly whether a magnet has a net moment or is an antiferromagnet in 4 of 7, gave moments to 7 of 18 that have no magnetic order, and made weak magnets' moments several times too large. Its competing phases and elements may have used any of our builds. Put on one zero, their energies agreed within 0.13 meV per atom in nine of ten, but about one magnetic run in fifty ended in another state."}, "notes": ["The moments are spins alone, and a site's is that within a sphere whose radius is about 0.4 of its atom's shortest bond."], "caution": "Some of these results are doubtful; see the notes after them.", "structure": {"cell": {"a": 9.916, "c": 4.964}, "sites": [["Ti", "16k", 0.0822, 0.2195, 0], ["Cu", "4b", 0, 0.5, 0.25], ["Ge", "4a", 0, 0, 0.25], ["Ge", "8h", 0.1553, 0.6553, 0]], "relaxed_in": "r²SCAN", "starting_structure": "a calculated one from the Alexandria database"}, "values": {"magnetic_order": "ferromagnetic", "kind_of_order_is_decided_in_this_method": false, "net_moment_μB_per_formula_unit": 1.8, "magnetisation_T": 0.17, "site_moments_μB": {"Ti": 0.35}, "spin_polarisation_at_fermi_level_percent": -13, "list_of_orders": [{"order": "parallel spins", "energy_meV_per_magnetic_atom": 0}, {"order": "spins opposed in none of the Ti–Ti pairs at 2.78 Å and all at 3.14 Å", "energy_meV_per_magnetic_atom": 0.1}, {"order": "spins opposed in all of the Ti–Ti pairs at 2.78 Å and none at 3.14 Å", "energy_meV_per_magnetic_atom": 3.6}, {"order": "no moments", "energy_meV_per_magnetic_atom": 4.5}]}, "ground_state": {"method": "r²SCAN", "program": "dft", "energy_above_hull_meV_per_atom": 60}, "notes_on_the_results": {"notes": ["By their coarse meshes of k-points, the list's energies can be several meV off.", "The polarisation is averaged over about 0.1 eV, and is negative since it favours the minority spin.", "The magnetic order is undecided, since the lowest states are too close to rank with confidence. One of them has opposed spins and no net moment, and the values are for another. DFT often gives a metal weak moments that the real one lacks, so this one's may not be real.", "No state is clearly lower than this one, of those found from 32 collinear starts. The list's distances and energies, per Ti, are from rougher runs with fewer k-points, on the structure relaxed from parallel spins. With the two compared states relaxed and with the full k-points, the best other state lies 0.2 meV per Ti lower. That is so slight that parallel spins are shown by convention. The list leaves out further states, from +5.1 up."]}}